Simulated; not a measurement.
{"formula": "ScTi2NiCu2Al3", "space_group": "Amm2", "property": "relaxed structure and formation energy", "method": {"name": "r²SCAN", "program": "our DFT code", "known_error": "On alloys and other crystals with few anions or none in our tests, it missed measured formation enthalpies by 0.05 eV per atom and volumes by 1.5% on average. Its competing phases and elements may have used any of our builds. Put on one zero, their energies agreed within 0.13 meV per atom in nine of ten, but about one magnetic run in fifty ended in another state."}, "notes": ["A learned potential took the relaxation's first steps, and DFT finished it. No distortion of lower symmetry was looked for, except any that an order of spins or orbitals brings, so the crystal may be unstable against one.", "The hull is built from a list of measured and predicted phases of these elements, in the same method. Most of those were relaxed by a learned potential and then loosely by DFT, which in a few left the potential's cell as it was.", "In our tests the cohesive energies of 22 transition metals missed by 0.4 eV per atom on average, and a compound carries its elements' errors in proportion.", "The states at the Fermi level are averaged over about 0.1 eV.", "A label such as Al1 counts that element's sites, in the structure's order.", "Our list of phases has no other structure of this formula, so none was compared."], "structure": {"cell": {"a": 3.857, "b": 11.022, "c": 6.359}, "sites": [["Sc", "2a", 0, 0, 0], ["Ti", "4d", 0, 0.2049, 0.3832], ["Ni", "2a", 0, 0, 0.577], ["Cu", "4e", 0.5, 0.1698, 0.0887], ["Al", "2b", 0.5, 0, 0.3436], ["Al", "4e", 0.5, 0.1241, 0.7069]], "relaxed_in": "r²SCAN", "before_relaxation": {"source": "a calculated one from the Open Quantum Materials Database", "space_group": "Amm2", "cell": {"a": 3.814, "b": 11.145, "c": 6.431}, "sites": [["Sc", "2a", 0, 0, 0], ["Ti", "4d", 0, 0.2043, 0.3854], ["Ni", "2a", 0, 0, 0.5797], ["Cu", "4e", 0.5, 0.1691, 0.0894], ["Al", "2b", 0.5, 0, 0.3446], ["Al", "4e", 0.5, 0.1254, 0.708]]}}, "values": {"formation_energy_eV_per_atom": -0.451, "energy_above_hull_meV_per_atom": 40, "cohesive_energy_eV_per_atom": 4.52, "band_gap_eV": 0.0, "states_at_fermi_level_per_eV_per_atom": 0.59, "unenhanced_sommerfeld_coefficient_mJ_per_K2_per_mol_of_atoms": 1.39, "density_g_per_cm3": 5.0, "volume_Å3_per_atom": 15.02, "magnetic_order": "none", "dimensions_of_bonding": 3, "is_polar": true, "nearest_neighbours_Å": {"Cu–Al": 2.39, "Ni–Al": 2.43, "Ti–Ni": 2.57, "Sc–Ni": 2.69}, "neighbours": {"Sc": "1 Ni at 2.69 Å, 4 Cu at 2.75 Å, 6 Al (2 at 2.91 and 4 at 3.01 Å) and 4 Ti (2 at 3.32 and 2 at 3.34 Å)", "Ti": "1 Ni at 2.57 Å, 4 Cu (2 at 2.71 and 2 at 2.72 Å), 6 Al (2 at 2.92, 2 at 2.96 and 2 at 2.98 Å), 2 Sc at 3.32 and 3.34 Å and 2 Ti at 3.33 Å", "Ni": "6 Al (2 at 2.43 and 4 at 2.50 Å), 2 Ti at 2.57 Å and 1 Sc at 2.69 Å", "Cu": "3 Al (1 at 2.39 and 2 at 2.48 Å), 4 Ti (2 at 2.71 and 2 at 2.72 Å) and 2 Sc at 2.75 Å", "Al1": "2 Ni at 2.43 Å, 2 Cu at 2.48 Å, 2 Al at 2.68 Å, 2 Sc at 2.91 Å and 4 Ti at 2.98 Å", "Al2": "2 Cu at 2.39 and 2.48 Å, 2 Ni at 2.50 Å, 2 Al at 2.68 and 2.73 Å, 4 Ti (2 at 2.92 and 2 at 2.96 Å) and 2 Sc at 3.01 Å"}, "shortest_distances_of_other_pairs_Å": {"Cu–Cu": 3.64, "Sc–Sc": 3.86, "Ni–Ni": 3.86}, "lowest_mixture_of_other_formulas": [{"formula": "TiCuAl", "space_group": "Cmcm", "share_of_atoms": 0.444, "formation_energy_eV_per_atom": -0.401, "structure_is_from": "our own calculations"}, {"formula": "Sc3NiCu2Al3", "space_group": "P-62m", "share_of_atoms": 0.333, "formation_energy_eV_per_atom": -0.553, "structure_is_from": "OQMD"}, {"formula": "TiNiAl", "space_group": "P-62m", "share_of_atoms": 0.222, "formation_energy_eV_per_atom": -0.577, "structure_is_by_analogy": true}], "energy_above_that_mixture_meV_per_atom": 40}, "repeats": [{"of": "relaxation and ground state", "report": ["VASP relaxed ScTi₂NiCu₂Al₃ again in r²SCAN, from our DFT code's structure but with its own starting spins, with VASP's own PAW files and energies of the elements. Our DFT code's values are in brackets.", "It has space group Amm2, with a = 3.858 Å (3.857 Å), b = 11.019 Å (11.022 Å), c = 6.353 Å (6.359 Å), and no atom shifted by more than 0.006 Å within the cell.", "Formation energy: −0.452 eV per atom (−0.451).", "Volume: 15.01 Å³ per atom (15.02).", "Gap: 0.00 eV (0.00)."], "run_times": {"this_calculation": ["The learned potential PET-OMat, finite-difference Hessian to precondition DFT's relaxation (9 atoms): 10 s on 4 vCPUs (AMD EPYC)."]}}], "notes_on_the_results": {"notes": ["The formation energy is relative to hcp Sc (ferromagnetic in r²SCAN, unlike the real metal; the moments lower that metal by about 40 meV per Sc atom), ω-Ti (lower in r²SCAN than its usual form), ferromagnetic fcc Ni, fcc Cu and fcc Al.", "No lower state came from starting with parallel or opposed spins."]}, "run_times": {"relaxation_and_ground_state": ["The learned potential PET-OMat, first guess at the structure, which DFT may not use (9 atoms): 12 s on 4 vCPUs (AMD EPYC).", "Our DFT code, r²SCAN single point, 7 runs (9 atoms): from 13 s (324 k-points, light settings) to 34 s (704 k-points) on 4 vCPUs (AMD EPYC), summing to 2.7 min.", "Our DFT code, r²SCAN single point, 5 runs (spin-polarised, light settings): from 19 s (18 atoms, 180 k-points) to 25 s (18 atoms, 162 k-points) on 16 vCPUs, summing to 1.9 min.", "Our DFT code, r²SCAN relaxation (9 atoms, 300 k-points, 7 steps): 20 s on 16 vCPUs (AMD EPYC).", "Our DFT code, r²SCAN single point with band energies (9 atoms, 324 k-points, bands at 289 k-points): 18 s on 16 vCPUs (AMD EPYC).", "Together these used 52 vCPU-minutes."]}}